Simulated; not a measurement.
{"formula": "Cs3Rb3Bi2", "space_group": "P3m1", "property": "refractive index and optical absorption", "method": {"name": "r²SCAN with spin–orbit coupling, by independent particles, with the shift that would give HSE06's gap without the coupling, and without excitons, local fields or phonons", "program": "dft"}, "notes": ["Optical spectrum by independent particles, in the DFT code with r²SCAN and spin–orbit coupling, on the structure that r²SCAN+rVV10 relaxed, without excitons, local fields or phonons. Each transition is smeared by 0.1 eV, which limits how well an onset is placed.", "The remaining notes are on the crystal's structure and ground state.", "Without spin–orbit coupling, the gap in r²SCAN+rVV10 of a compound of Pb, Bi or Po can be far wider than the real one, as it is in PbTe and Bi₂Te₃.", "With spin–orbit coupling a gap in r²SCAN+rVV10 is usually too narrow, so it needn't be nearer the real one than the gap without."], "caution": "Some of these results are doubtful; see the notes after them.", "values": {"refractive_index_at_589_nm": null, "onset_of_direct_absorption_at_1_per_μm_eV": null}, "structure": {"cell": {"a": 6.455, "c": 11.768}, "sites": [["Cs", "1a", 0, 0, 0], ["Cs", "1a", 0, 0, 0.3309], ["Cs", "1b", "1/3", "2/3", 0.5002], ["Rb", "1b", "1/3", "2/3", 0.8335], ["Rb", "1c", "2/3", "1/3", 0.156], ["Rb", "1c", "2/3", "1/3", 0.6706], ["Bi", "1a", 0, 0, 0.6688], ["Bi", "1b", "1/3", "2/3", 0.1615]], "relaxed_in": "r²SCAN+rVV10", "starting_structure": "a calculated one from the Open Quantum Materials Database"}, "ground_state": {"method": "r²SCAN+rVV10", "program": "dft", "energy_above_hull_meV_per_atom": 25, "magnetic_order": "none"}, "notes_on_the_results": {"notes": ["Since the unshifted direct gap with the coupling is so narrow, none of the figures in these notes is given as a value.", "Every transition is moved up by 0.11 eV, which without the coupling would make the least direct gap 0.54 eV, as in HSE06. The coupling narrows r²SCAN's least direct gap by 0.39 eV, to 0.04 eV, which the shift makes 0.15 eV. It narrows r²SCAN's band gap by 0.21 eV, and the same change turns the 0.34 eV in HSE06 into 0.13 eV.", "Averaged over polarisations, absorption reaches 1 per μm (10⁴ cm⁻¹) at 0.41 eV, which is 0.28 eV above the band gap of 0.13 eV, and 10 per μm at 1.30 eV. At 589 nm (2.10 eV) it is 21 per μm.", "Some polarisation reaches 1 per μm at 0.30 eV, and at 0.48 eV all of them do, a spread of 0.17 eV. By axis, it is first reached at 0.48 eV across c and 0.30 eV along c.", "Up to 7 eV, the mean ε₂, smoothed by 0.1 eV, has peaks of 7.9 at 1.5 eV, 6.0 at 1.9 eV and 7.7 at 3.0 eV.", "With the ions held, the mean permittivity is 9.36 in the static limit, for a long-wave index of 3.06 and a birefringence of 0.219. At 589 nm the mean refractive index is 2.13 (1.98 across c and 2.41 along c), with a birefringence of 0.435. That photon's energy lies above the direct gap, so the index there is the real part of a complex one, and can change fast with the wavelength. The mean index doesn't rise from 656 nm to 486, where it is 2.76 and 2.48, so it has no Abbe number.", "Sunlight (AM1.5G) offers 69.0 mA/cm² above the band gap of 0.13 eV, of which a film 500 nm thick on a mirror, with no reflection at its front, absorbs 66.7. With only the radiative loss of a perfect absorber with that gap, the film's efficiency would be 0.3%.", "Without the coupling, by the same functional and shift, absorption would reach 1 per μm at 0.71 eV, which is 0.37 eV above its band gap of 0.34 eV; the spread between polarisations would be 0.24 eV; at 589 nm the absorption would be 21 per μm and the index 2.37; the film's efficiency would be 5.7%.", "The shift exceeds the unshifted direct gap with the coupling, so the strength of the absorption near the edge is uncertain. The coupling could be strong enough here to have inverted the bands, which this crystal's symmetry wouldn't show. If it has, this isn't an ordinary insulator's spectrum. With the coupling the unshifted direct gap is under 0.15 eV. In this sum one k-point at so narrow a gap stands for its whole cell of the mesh, or is missed, so the absorption near the edge and the permittivity can be out several times over.", "The remaining notes are on the crystal's structure and ground state.", "Spin–orbit coupling takes the ground state's density of states at the Fermi level from 0.00 to 0.88 per eV per atom."], "on_the_method": {"known_error": "Our tests don't cover a spectrum that fails its checks."}}, "run_times": {"this_property": ["r²SCAN single point, 2 runs (8 atoms): 6 s (36 k-points) and 24 s (144 k-points) on 4 vCPUs.", "r²SCAN single point with band energies (8 atoms, 75 k-points, bands at 68 k-points): 16 s on 16 vCPUs (Intel Xeon).", "r²SCAN single point with band energies (8 atoms, 75 k-points, bands at 21 k-points): 12 s on 4 vCPUs (AMD EPYC).", "HSE06 single point with band energies, 2 runs (8 atoms, 75 k-points): 57 s (bands at 4 k-points) and 64 s (bands at 5 k-points) on 16 vCPUs (Intel Xeon).", "r²SCAN+SOC single point with band energies (8 atoms, 75 k-points, with a search for the band edges over many further k-points): 18 s on 16 vCPUs (Intel Xeon).", "r²SCAN+SOC ground state and band symmetries (8 atoms, 4×4×4 k-mesh): 1.7 min on 16 vCPUs (Intel Xeon).", "r²SCAN+SOC single point with independent-particle optics (8 atoms, 81 k-points, 2,187-point k-mesh for the optics, 222 bands): 7.3 min on 16 vCPUs (Intel Xeon).", "r²SCAN single point with independent-particle optics (8 atoms, 81 k-points, 2,187-point k-mesh for the optics, 111 bands): 94 s on 16 vCPUs (Intel Xeon).", "r²SCAN single point with independent-particle optics (8 atoms, 108 k-points, 111 bands, k·p interpolation between the k-points): 88 s on 4 vCPUs (Intel Xeon).", "Together these used 3.6 vCPU-hours."]}}